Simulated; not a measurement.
{"formula": "Bi4Ge3O12", "space_group": "I-43d", "property": "the elastic constants, and the bulk, shear and Young's moduli", "method": {"name": "small strains, starting from the crystal as relaxed in rev-vdW-DF2", "program": "VASP 6.6.1", "run_in": "rev-vdW-DF2", "as_run": ["VASP strained the relaxed crystal, in rev-vdW-DF2."], "in_general": "The cell is strained slightly along each independent direction, its atoms are relaxed, and the elastic constants are read from the stresses, in the ground state's own method and magnetic order. The moduli are Hill's means for a dense polycrystal at 0 K. They say how a perfect crystal gives at first, and nothing of when it yields or breaks. Our DFT code, VASP or ABINIT gives the forces and stresses, and our own scripts fit the constants to them. Outside our DFT code they also relax the atoms, and they correct VASP's stress for its cutoff."}, "notes": ["VASP strained the relaxed crystal, in rev-vdW-DF2."], "values": {"bulk_modulus_in_GPa": 57, "shear_modulus_in_GPa": 43, "Young's_modulus_in_GPa": 102}, "structure": {"cell": {"a": 10.557}, "sites": [["Bi", "16c", 0.0846, 0.0846, 0.0846], ["Ge", "12a", 0.375, 0, 0.25], ["O", "48e", 0.0401, 0.1253, 0.6774]], "relaxed_in": "rev-vdW-DF2", "starting_structure": "a measured one from the Crystallography Open Database"}, "notes_on_the_results": {"notes": ["Elastic constants in GPa (atoms relaxed under strains of about 1%): C₁₁ = 118, C₁₂ = 26.1, C₄₄ = 40.6.", "A polycrystal, by Hill's mean: bulk modulus 56.7 GPa, shear modulus 42.6 GPa, Young's modulus 102 GPa, Poisson's ratio 0.20."]}, "run_times": {"this_calculation": ["The learned potential PET-OMat, finite-difference Hessian to precondition DFT's relaxation, 3 runs (38 atoms): 11 to 16 s each on 4 vCPUs (AMD EPYC), summing to 42 s.", "VASP, rev-vdW-DF2 relaxation in a fixed cell for the elastic constants, 3 runs (38 atoms, 32 k-points): from 7.4 min (2 steps) to 16 min (4 steps) on 32 vCPUs, summing to 35 min.", "Together these used 19 vCPU-hours."]}}